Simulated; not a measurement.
{"formula": "HfRh4Al3", "space_group": "R-3m", "property": "electric field gradients and quadrupole couplings", "method": {"name": "r²SCAN", "program": "dft", "known_error": "In our tests on 74 crystals, 83 quadrupole couplings of various elements lay typically 10% from the measured ones, and within 25% four times in five, though small ones can be far off."}, "notes": ["The gradients are for atoms at rest. Vzz is the tensor's principal value of largest size. A coupling is the size of eQVzz/h, for the isotope's tabulated quadrupole moment Q (Stone, IAEA, INDC(NDS)-0833, 2021). A site's number counts its element's sites in the structure's order.", "Spin–orbit coupling is left out, which can move the gradients at and beside Hf. In our tests it moved some heavy elements' by next to nothing, and Bi's in Bi₂Se₃ by over half."], "caution": "Some of these results are doubtful; see the notes after them.", "structure": {"cell": {"a": 4.319, "c": 21.245}, "sites": [["Hf", "3a", 0, 0, 0], ["Rh", "6c", 0, 0, 0.1271], ["Rh", "6c", 0, 0, 0.3798], ["Al", "3b", 0, 0, 0.5], ["Al", "6c", 0, 0, 0.2475]], "relaxed_in": "r²SCAN", "starting_structure": "a calculated one from the Alexandria database"}, "values": {"sites": {"Hf": {"Vzz_1e21_V_per_m2": -2.03, "asymmetry": 0.0, "isotope": "177Hf", "quadrupole_coupling_size_MHz": 166, "highest_NQR_line_MHz": 35.5}, "Rh1": {"Vzz_1e21_V_per_m2": 3.69, "asymmetry": 0.0}, "Rh2": {"Vzz_1e21_V_per_m2": -1.08, "asymmetry": 0.0}, "Al1": {"Vzz_1e21_V_per_m2": -0.52, "asymmetry": 0.0, "Vzz_axis": "along c (towards a neighbouring Rh)", "isotope": "27Al", "quadrupole_coupling_size_MHz": 1.85, "highest_NQR_line_MHz": 0.556}, "Al2": {"Vzz_1e21_V_per_m2": 0.37, "asymmetry": 0.0, "Vzz_axis": "along c (towards a neighbouring Rh)", "isotope": "27Al", "quadrupole_coupling_size_MHz": 1.32, "highest_NQR_line_MHz": 0.396}}}, "ground_state": {"method": "r²SCAN", "program": "dft", "energy_above_hull_meV_per_atom": 35, "magnetic_order": "none"}, "notes_on_the_results": {"notes": ["By Löwdin's projections, Al1's p orbital along the axis of Vzz holds 0.75 electrons, and the two across it 0.74 each on average; Al2's p orbital along the axis of Vzz holds 0.76 electrons, and the two across it 0.76 each on average. These counts move charge from anions to cations, so they compare only between sites with like neighbours, and to about 0.03 electron. In our tests an imbalance of under 0.2 electron followed the gradient poorly.", "At Hf, Rh1 and Rh2, a coarser mesh of k-points may change the gradient by up to a quarter, or by 0.04 × 10²¹ V/m² where it is small."]}, "run_times": {"this_property": ["r²SCAN single point with electric field gradients (8 atoms, 4,000 k-points): 14 s on 16 vCPUs (AMD EPYC).", "r²SCAN single point with electric field gradients (8 atoms, 1,728 k-points): 26 s on 4 vCPUs (AMD EPYC).", "r²SCAN single point (8 atoms, 864 k-points): 19 s on 4 vCPUs (AMD EPYC).", "Together these used 6.7 vCPU-minutes."]}}